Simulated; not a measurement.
{"formula": "Cs2Te2", "space_group": "Pbam", "property": "point defect", "of": {"defect": "Sb on Te's site"}, "method": {"name": "r²SCAN+rVV10 supercell at one k-point, searched from several starting structures in PBEsol, corrected for its size, and set against HSE06's band edges", "program": "VASP 6.6.1, with our DFT code for the band edges and the permittivity, and pydefect 0.10.1 for the correction", "known_error": "Twenty-four acceptors' levels were 0.26 eV from measured ones on average, and mostly too deep; formation energies were 0.5 eV off for Schottky and Frenkel pairs, nearly all in halides, and a like calculation of neutral oxygen vacancies was 0.8 eV off."}, "notes": ["Charges from +1 to −1 were calculated, in a supercell of 48 atoms whose images lie 12.1 Å apart. There, at one mean-value k-point, away from Γ, VASP relaxed eleven defect structures with PBEsol, and then, with r²SCAN+rVV10, the best at each charge that the defect held. A relaxation stops, often at its first step in the second functional, once it is predicted to gain under 4 meV more in the first or 8 meV in the second, and that gain is counted. One that runs out of steps may have up to 50 meV left. The size correction (after Kumagai and Oba) uses a static permittivity of 6.8 to 9.4 by axis.", "The remaining notes are on the crystal's structure and ground state.", "The gap in r²SCAN+rVV10 is typically 20 to 30% too narrow, by our tests."], "caution": "Some of these results are doubtful; see the notes after them.", "structure": {"cell": {"a": 6.075, "b": 11.538, "c": 4.993}, "sites": [["Cs", "4g", 0.1645, 0.1379, 0], ["Te", "4h", 0.1374, 0.4024, 0.5]], "relaxed_in": "r²SCAN+rVV10", "starting_structure": "a calculated one from the Materials Project"}, "values": {"host_band_gap_eV": 1.83, "stable_charges": [1, 0, -1], "transition_levels": [{"charges": "+1/0", "above_valence_band_eV": 0.05, "below_conduction_band_eV": 1.78}, {"charges": "0/-1", "above_valence_band_eV": 0.9, "below_conduction_band_eV": 0.93}], "formation_energy_with_fermi_level_at_valence_band_top_eV": {"+1": 0.84, "0": 0.89, "-1": 1.79}, "formation_energy_with_fermi_level_in_mid_gap_eV": 0.88, "growth_for_these_energies": {"favours_the_defect": "most", "chemical_potentials_from_elements_at_0_K_eV": {"Sb": -0.23, "Te": -0.59}, "in_equilibrium_with": ["solid Cs₅Te₃ from the Materials Project", "solid Cs₃SbTe₃ (structure by analogy)"]}, "unpaired_electrons": {"+1": null, "0": 1, "-1": 0}, "capture_of_a_carrier": {"charge_before": 0, "captures": "electron", "zero_phonon_line_eV": 0.93, "relaxation_energy_eV": 0.32, "mean_phonon_energy_meV": 13, "huang_rhys_factor": 24.6, "classical_barrier_to_nonradiative_capture_eV": 0.3, "emission_peak_if_radiative_eV": 0.62, "emission_width_at_300_K_eV": 0.3}}, "ground_state": {"method": "r²SCAN+rVV10", "program": "our DFT code", "energy_above_hull_meV_per_atom": 0, "magnetic_order": "none"}, "notes_on_the_results": {"notes": ["Aligned by the mean electrostatic potential, HSE06's valence-band top lies 0.29 eV below r²SCAN+rVV10's, and its conduction-band bottom 0.25 eV above r²SCAN+rVV10's, whose gap is 1.29 eV with the supercell's settings. These values leave out spin–orbit coupling, which narrows the ground state's gap by 0.06 eV. Unless it is said below, a deep level stays put while those edges move, so its depth changes by that edge's shift.", "At a charge of −1, it has 2 Te at 2.83 to 2.92 Å, where Te had 1 Te at 2.80 Å, and lies 0.6 Å off the site, and one Te atom has moved 1.1 Å towards the defect's site. At a charge of 0, with one unpaired electron and 53% of the atoms' spin on one Sb, it has 2 Te at 2.75 to 2.84 Å, where Te had 1 Te at 2.80 Å, and lies 0.7 Å off the site, and one Te atom has moved 1.1 Å towards the defect's site. At a charge of +1, with two unpaired electrons and 55% of the atoms' spin on one Sb, it has 1 Te at 2.70 Å, where Te had 1 Te at 2.80 Å.", "At a charge of 0 the defect can capture an electron from the conduction-band bottom, which frees 0.93 eV. The atoms then move, by 5.2 amu^½ Å in mass-weighted distance, and give 0.32 eV to phonons, so the emission peaks at 0.62 eV. Of that relaxation, 0.11 eV is the correction for the cell's size, mostly for the ions' polarisation beyond it. The motion and its forces are only those within the cell. By the forces that set off that motion, the phonons' mean energy is 13 meV, and so the Huang–Rhys factor is 25. That makes the band 0.15 eV wide at half its height in the cold, and 0.30 eV at 300 K. The two states' parabolas cross 0.30 eV up, which is the classical barrier to capture without light. Any error in HSE06's gap passes into these energies. Stiff modes rule the phonons' mean energy, so the Huang–Rhys factor is a lower bound. The electron is taken from its band's edge, though by this method it first traps itself in this crystal, by 0.54 eV, which would lower the zero-phonon line by as much. In our tests in GaN, this method's emission peaks were 0.15 to 0.9 eV too low.", "The spin isn't settled, since with no unpaired electrons the charge of +1 lies only about 0.01 eV higher than with two.", "With the Fermi level less than 0.04 eV below the conduction-band bottom its energy is below zero, so it would form until it had pushed the Fermi level back.", "The level (+1/0) lies inside r²SCAN's own valence band, and would leave the gap if it moved with that edge to HSE06's. The level (+1/0) lies so near the valence-band top that the charge +1 may not be stable. Each charge's spin was chosen at a k-point that splits degenerate levels, and in PBEsol unless another came close there, so a higher one may be the true one. Only the nearest neighbours are listed, so longer bonds may be left out.", "The remaining notes are on the crystal's structure and ground state.", "Only estimates put some other structures of this formula higher, so one may still be lower. They rest on stored DFT results in our DFT code's r²SCAN and VASP's r²SCAN, shifted by a fit to the scale of our DFT code's r²SCAN+rVV10. Only the shift depends on structures that a learned potential relaxed."]}, "run_times": {"this_property": ["Our DFT code, r²SCAN single point, 2 runs (8 atoms): 5 s (24 k-points) and 7 s (120 k-points) on 4 vCPUs (AMD EPYC 9R45).", "Our DFT code, r²SCAN single point with band energies, 4 runs (8 atoms): from 5 s (24 k-points, bands at 17 k-points) to 22 s (24 k-points, bands at 71 k-points) on 4 vCPUs, summing to 65 s.", "Our DFT code, HSE06 single point with band energies (8 atoms, 64 k-points, bands at 3 k-points): 1.8 min on 32 vCPUs (AMD EPYC).", "Our DFT code, r²SCAN DFPT Γ-point phonons, permittivity and Born charges with their ground state (8 atoms, 64 k-points, further k-points of its own for the field's response): 3.8 min on 4 vCPUs (Intel Xeon 6975P-C).", "pydefect, finite-size charge corrections, 13 runs: 2 to 3 s each on 4 vCPUs (AMD EPYC), summing to 29 s.", "Its runs, timed or not, include those on the perfect crystal, and any on an element, but not those behind its hull of competing phases."]}}